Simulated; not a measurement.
{"formula": "BaSrPdPt", "space_group": "Amm2", "property": "Bader charges", "method": {"name": "r²SCAN, with Bader's analysis of the density", "program": "our DFT code", "known_error": "In our tests on over 100 crystals, our DFT code's and VASP's mean charges of an element differed by 0.01 e in the median, and by about 0.3 e at most, in perchlorates, where our DFT code's match a calculation with all the electrons."}, "notes": ["A Bader charge is not an oxidation state: in a salt it's usually smaller, and in an alloy it also counts how the atoms share the space.", "Our own script averages the atoms' charges, and gives any maximum of the density on a bond between two like atoms of a non-metal or metalloid to those atoms.", "Electrons between the atoms, as in an electride, count as an atom's unless the density has a maximum there.", "The values leave out spin–orbit coupling."], "caution": "The crystal's structure or ground state is in some doubt; see the notes after the results.", "values": {"mean_charges_e": {"Ba": 1.15, "Sr": 1.34, "Pd": -1.07, "Pt": -1.43}, "mean_basin_volumes_Å3": {"Ba": 27.8, "Sr": 20.6, "Pd": 30.4, "Pt": 34.5}}, "structure": {"cell": {"a": 4.598, "b": 4.307, "c": 11.438}, "sites": [["Ba", "2a", 0, 0, 0], ["Sr", "2b", 0.5, 0, 0.278], ["Pd", "2b", 0.5, 0, 0.5745], ["Pt", "2a", 0, 0, 0.7159]], "relaxed_in": "r²SCAN", "starting_structure": "a calculated one from the Alexandria database"}, "ground_state": {"method": "r²SCAN", "program": "our DFT code", "energy_above_hull_meV_per_atom": 23, "magnetic_order": "none"}, "notes_on_the_results": {"notes": ["The remaining notes are on the crystal's structure and ground state.", "The ground state's bands, in r²SCAN, touch or overlap only slightly, and that functional can close a real gap."]}, "run_times": {"this_property": ["Our DFT code, r²SCAN single point with Bader charges (4 atoms, 320 k-points): 11 s on 4 vCPUs (AMD EPYC)."]}}